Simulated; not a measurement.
{"formula": "CaIrO3", "space_group": "Cmcm", "property": "relaxed structure and ground state", "method": {"name": "r²SCAN", "program": "dft", "spin_orbit_shift_from": {"band gap": "r²SCAN+SOC", "formation energy": "r²SCAN+SOC"}, "in_general": "The crystal is relaxed with density functional theory in a plane-wave PAW code, using r²SCAN, a meta-GGA functional, with spin. DFT starts from a learned potential's guess (PET-MAD or PET-OMat) where that lies near the starting structure, and from the starting structure too where the guess goes far. A few collinear magnetic orders are tried wherever a moment survives, and the relaxation keeps the starting symmetry unless such an order lowers it. All this is at 0 K, for perfectly ordered crystals, without zero-point energy, spin–orbit coupling, a Hubbard U or long-range dispersion forces.", "caveats": ["The ground state's runs didn't search the filling of the open d or f shell, so a state of lower energy, perhaps with a gap, may have been missed."]}, "structure": {"cell": {"a": 3.17, "b": 9.778, "c": 7.288}, "sites": [["Ca", "4c", 0, 0.2483, 0.25], ["Ir", "4a", 0, 0, 0], ["O", "4c", 0, 0.9217, 0.25], ["O", "8f", 0, 0.3745, 0.5506]], "relaxed_in": "r²SCAN", "starting_structure": "a measured one from the Crystallography Open Database", "before_relaxation": {"space_group": "Cmcm", "cell": {"a": 3.136, "b": 9.884, "c": 7.299}, "sites": [["Ca", "4c", 0, 0.2504, 0.25], ["Ir", "4a", 0, 0, 0], ["O", "4c", 0, 0.925, 0.25], ["O", "8f", 0, 0.3728, 0.5504]]}}, "values": {"volume_Å3_per_atom": 11.3, "density_g_per_cm3": 8.24, "formation_energy_eV_per_atom": -1.901, "cohesive_energy_eV_per_atom": 5.45, "band_gap_eV": 0.0, "formation_energy_with_spin_orbit_eV_per_atom": -1.92, "band_gap_with_spin_orbit_eV": 0.0, "magnetic_order": "antiferromagnetic", "net_spin_moment_μB_per_formula_unit": 0.0, "largest_atomic_spin_moment_μB": 0.41}, "measured": ["Measured at 293 K: a = 3.136 Å, b = 9.884 Å and c = 7.299 Å (Martin et al., American Mineralogist, 2007; COD 9010357). The relaxed volume is 0.1% smaller. In the measured cell, the relaxed fractional coordinates put every atom within 0.04 Å of its measured place."], "notes_on_the_results": {"notes": ["Relaxed CaIrO₃: space group Cmcm, 10 atoms in the primitive cell, 11.30 Å³ per atom, 8.24 g/cm³", "Neighbours: Ca has 8 O (2 at 2.32, 4 at 2.46 and 2 at 2.51 Å) [1 more O at 3.19 Å]. Ir has 6 O (2 at 1.98 and 4 at 2.04 Å) [IrO₆ octahedron, angles 78 to 102°]. O1 has 2 Ir at 1.98 Å (134° apart) and 2 Ca at 2.32 Å. O2 has 2 Ir at 2.04 Å (102° apart) and 3 Ca (2 at 2.46 and 1 at 2.51 Å). The shortest Ca–Ir distance is 3.04 Å, Ca–Ca 3.17 Å and Ir–Ir 3.17 Å.", "Formation energy: −1.901 eV per atom, from fcc Ca (space group Fm-3m), fcc Ir (space group Fm-3m) and O₂ molecules.", "Magnetism: undecided, since the lowest states are too close to rank with confidence. One has a net moment of 1.0 μB per formula unit, and the results here are for another, which is antiferromagnetic, with no net moment. Spins are parallel out to 3.17 Å, and opposed in half of the Ir–Ir pairs at 3.64 Å and in half at 4.83 Å. The spins form (001) layers 3.6 Å apart, two up and two down. The moments within atomic spheres, whose radii are about 0.4 of each atom's shortest bond and so grow with it, are Ir ±0.41; O1 ±0.15 and 0.00; O2 ±0.09 μB.", "This is the lowest state found from 11 collinear starts. On the structure relaxed from parallel spins, rougher runs with fewer k-points give the states these energies in meV per Ir, by the share of Ir–Ir pairs that are opposed: this order (none at 3.17 Å, half at 3.65 Å and none at 5.14 Å), −5.9; none at 3.17 Å, half at 3.65 Å and all at 5.14 Å, −1.8; parallel, 0; none at 3.17 Å, none at 3.65 Å and all at 5.14 Å, +1.8; all at 3.17 Å, all at 3.65 Å and half at 5.14 Å, +34. With each relaxed and with the full k-points, this state lies 2.2 meV per Ir below parallel spins. The list leaves out further states, from +21 up.", "Band gap (r²SCAN): none, as the valence and conduction bands overlap, by at least 0.40 eV. The density of states at the Fermi level, averaged over about 0.1 eV, is 0.24 per eV per atom.", "Band gap in r²SCAN, with spin–orbit coupling: none, as the valence and conduction bands overlap by at least 0.20 eV. Without it there is none, as they overlap by at least 0.40 eV. The two overlaps come from different k-points, so a change in them needn't all be the coupling's. The coupling raises the density of states at the Fermi level by 0.10 per eV per atom, to 0.34.", "Spin moments in μB with the coupling (and without it, on the same k-mesh), given without their signs, and started from the ground state's own along c: Ir 0.36 (0.41), O 0.00 to 0.12 (0.00 to 0.15). Orbital moments aren't counted.", "In r²SCAN the coupling lowers the formation energy by 0.019 eV per atom, to −1.920."]}, "run_times": {"this_calculation": ["r²SCAN single point, 20 runs: from 6 s (10 atoms, 162 k-points, light settings) to 6.2 min (20 atoms, 432 k-points, spin-polarised) on 4 vCPUs, summing to 17 min.", "r²SCAN relaxation, 4 runs (spin-polarised): from 28 s (10 atoms, 400 k-points, 6 steps) to 83 s (20 atoms, 192 k-points, 5 steps) on 4 vCPUs, summing to 3.3 min.", "r²SCAN relaxation (20 atoms, 180 k-points, spin-polarised, 11 steps): 40 s on 16 vCPUs (AMD EPYC).", "r²SCAN relaxation (20 atoms, 432 k-points, spin-polarised, 4 steps): 4 s on one H100 GPU.", "r²SCAN single point with band energies, 2 runs (20 atoms, 432 k-points, spin-polarised): 28 s (bands at 14 k-points) and 49 s (bands at 188 k-points) on 16 vCPUs (AMD EPYC).", "r²SCAN single point with band energies (20 atoms, 432 k-points, bands at 10 k-points, spin-polarised): 5.1 min on 4 vCPUs (AMD EPYC 7R43).", "r²SCAN single point with density of states (20 atoms, 108 k-points, 864-point k-mesh for the density of states, spin-polarised): 4 s on one H100 GPU.", "r²SCAN+SOC single point with density of states (20 atoms, 108 k-points, 864-point k-mesh for the density of states): 3.3 min on 16 vCPUs (AMD EPYC).", "r²SCAN+SOC single point with band energies (20 atoms, 108 k-points, bands at 12 k-points): 4.2 min on 4 vCPUs (AMD EPYC 9R45).", "Together these used 3.4 vCPU-hours and 8 s of an H100."]}}